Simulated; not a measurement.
{"formula": "AgScSnTe3", "space_group": "P2_1/m", "property": "effective masses", "method": {"name": "r²SCAN+rVV10 without spin–orbit coupling or phonons, as the bare bands' conductivity masses, averaged over each edge's carriers at 300 K", "program": "The DFT code and BoltzTraP2 26.3.1", "known_error": "In our tests against HSE06 with spin–orbit coupling, r²SCAN's mean masses were 8% off for the electrons of 12 semiconductors and 13% off for the holes of nine, which were mostly too light."}, "notes": ["A carrier's mass is the harmonic mean over directions.", "The distance to the next band is the least at one k-point, among the states within 0.1 eV of the edge.", "Spin–orbit coupling on its heavy atoms can change the masses markedly.", "Coordinates of k are in the reciprocal axes of the conventional cell.", "The remaining notes are on the crystal's structure and ground state.", "r²SCAN+rVV10 puts Cu's and Ag's filled d levels too high, so such a compound's gap is typically 0.6 to 1.1 eV too narrow, and can close.", "With spin–orbit coupling a gap in r²SCAN+rVV10 is usually too narrow, so it needn't be nearer the real one than the gap without."], "structure": {"cell": {"a": 8.462, "b": 4.213, "c": 9.725, "beta": 104.8}, "sites": [["Ag", "2e", 0.0829, 0.25, 0.0854], ["Sc", "2e", 0.6811, 0.25, 0.6724], ["Sn", "2e", 0.2055, 0.25, 0.7554], ["Te", "2e", 0.0932, 0.25, 0.3714], ["Te", "2e", 0.5694, 0.25, 0.3566], ["Te", "2e", 0.7211, 0.25, 0.9815]], "relaxed_in": "r²SCAN+rVV10", "starting_structure": "a calculated one from the Alexandria database"}, "values": {"electron_mass_mₑ": 0.44, "electron_masses_by_direction_mₑ": {"at 7° from c": 0.22, "along b": 0.62, "at 7° from the normal to the bc plane": 1.6}, "electron_density_of_states_mass_mₑ": 1.0, "effective_density_of_conduction_states_at_300_K_per_cm3": 2.6e+19, "conduction_bottom_at": "near k = (0, 0.47, 0)", "distance_to_the_next_conduction_band_eV": 0.0, "hole_mass_mₑ": 0.48, "hole_masses_by_direction_mₑ": {"along b": 0.36, "at 11° from [10−1]": 0.43, "at 20° from [101]": 0.91}, "hole_density_of_states_mass_mₑ": 1.3, "effective_density_of_valence_states_at_300_K_per_cm3": 3.9e+19, "valence_top_at": "near k = (0.25, 0.01, −0.56)", "distance_to_the_next_valence_band_eV": 0.16}, "ground_state": {"method": "r²SCAN+rVV10", "program": "dft", "energy_above_hull_meV_per_atom": 51, "magnetic_order": "none"}, "run_times": {"this_property": ["r²SCAN+rVV10 single point with band energies, 6 runs (12 atoms, 72 k-points): from 10 s (bands at 50 k-points) to 26 s (bands at 252 k-points) on 16 vCPUs (AMD EPYC), summing to 2.1 min.", "r²SCAN+rVV10 single point with band energies (12 atoms, 72 k-points, bands at 2 k-points): 13 s on 4 vCPUs (AMD EPYC).", "BoltzTraP2, band interpolation and Boltzmann transport (12 atoms, 6 bands, 808 irreducible k-points): 33 s on 4 vCPUs (AMD EPYC).", "Together these used 37 vCPU-minutes."]}}